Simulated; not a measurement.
{"formula": "Y2Ni2Cu", "space_group": "Immm", "property": "plasma frequency and Fermi velocity", "method": {"name": "r²SCAN", "program": "The DFT code and BoltzTraP2 26.3.1", "known_error": "In our tests on 28 metals, its plasma frequencies missed the measured ones by 13% in the median and were mostly too high, most of all in the magnets Fe and FeSn, at 1.7 and 2.6 times the measured."}, "notes": ["BoltzTraP2 interpolated the bands from 2547 irreducible k-points. The sums over the Fermi surface are at 300 K, without spin–orbit coupling. The plasma frequency is Drude's, unscreened. All electrons are taken to have one mean free path λ, which isn't calculated. Correlations that make electrons heavier are left out."], "structure": {"cell": {"a": 4.148, "b": 5.281, "c": 8.106}, "sites": [["Y", "4i", 0, 0, 0.2973], ["Ni", "4g", 0, 0.2673, 0], ["Cu", "2b", 0, 0.5, 0.5]], "relaxed_in": "r²SCAN", "starting_structure": "a calculated one from the Alexandria database"}, "values": {"plasma_frequency_eV": 3.48, "rms_fermi_velocity_1e5_m_per_s": 3.86, "resistivity_times_mean_free_path_1e-16_ohm_m2": 16.7, "lowest_plasma_frequency_eV": 2.71, "highest_plasma_frequency_eV": 4.45, "resistivity_times_mean_free_path_along_best_axis_1e-16_ohm_m2": 11.2, "resistivity_times_mean_free_path_along_worst_axis_1e-16_ohm_m2": 24.7}, "ground_state": {"method": "r²SCAN", "program": "dft", "energy_above_hull_meV_per_atom": 0, "magnetic_order": "none"}, "notes_on_the_results": {"notes": ["The plasma frequency is 4.45 eV along a, 3.02 along b and 2.71 along c, with a root mean square of 3.48. On their own k-mesh, these sums have 0.55 states per eV and atom at the Fermi level.", "The resistivity times λ is 11.2 × 10⁻¹⁶ Ω m² along a, 20.1 along b and 24.7 along c, with a harmonic mean of 16.7."]}, "run_times": {"this_property": ["r²SCAN single point with band energies, 5 runs (5 atoms, 576 k-points): from 12 s (bands at 152 k-points) to 28 s (bands at 320 k-points) on 4 vCPUs (AMD EPYC), summing to 1.9 min.", "r²SCAN single point with band energies, 3 runs (5 atoms, 576 k-points): from 10 s (bands at 1,273 k-points) to 21 s (bands at 1,274 k-points) on 16 vCPUs (AMD EPYC), summing to 48 s.", "BoltzTraP2, band interpolation and Boltzmann transport, 4 runs (5 atoms, 5 bands): from 3 s (152 irreducible k-points) to 34 s (2,547 irreducible k-points) on 4 vCPUs (Intel Xeon), summing to 48 s.", "Together these used 23 vCPU-minutes."]}}